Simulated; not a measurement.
{"formula": "CoRh4Ir5", "space_group": "P4/mmm", "property": "plasma frequency and Fermi velocity", "method": {"name": "r²SCAN", "program": "The DFT code and BoltzTraP2 26.3.1", "known_error": "In our tests on 28 metals, its plasma frequencies missed the measured ones by 13% in the median and were mostly too high, most of all in the magnets Fe and FeSn, at 1.7 and 2.6 times the measured."}, "notes": ["BoltzTraP2 interpolated the bands from 3570 irreducible k-points. The sums over the Fermi surface are at 300 K, without spin–orbit coupling. The plasma frequency is Drude's, unscreened. All electrons are taken to have one mean free path λ, which isn't calculated. Correlations that make electrons heavier are left out.", "These are the figures of the magnetic order that is given, and can change much with that order.", "The remaining notes are on the crystal's structure and ground state.", "r²SCAN puts the magnetic metals Cr, Fe and Co too low in energy beside many of their compounds, so one that has been made can seem unstable, most of all where that element is among its competing phases.", "r²SCAN can give a metal moments that are too large, or that the real one lacks, and can choose the wrong order."], "structure": {"cell": {"a": 2.694, "c": 18.861}, "sites": [["Co", "1a", 0, 0, 0], ["Rh", "2g", 0, 0, 0.1953], ["Rh", "2g", 0, 0, 0.3983], ["Ir", "1d", 0.5, 0.5, 0.5], ["Ir", "2h", 0.5, 0.5, 0.0929], ["Ir", "2h", 0.5, 0.5, 0.2963]], "relaxed_in": "r²SCAN", "starting_structure": "a calculated one from the Alexandria database"}, "values": {"plasma_frequency_eV": 6.92, "rms_fermi_velocity_1e5_m_per_s": 4.93, "resistivity_times_mean_free_path_1e-16_ohm_m2": 5.45, "lowest_plasma_frequency_eV": 4.53, "highest_plasma_frequency_eV": 7.85, "resistivity_times_mean_free_path_along_best_axis_1e-16_ohm_m2": 4.29, "resistivity_times_mean_free_path_along_worst_axis_1e-16_ohm_m2": 11.9}, "ground_state": {"method": "r²SCAN", "program": "dft", "energy_above_hull_meV_per_atom": 30, "magnetic_order": "antiferromagnetic"}, "notes_on_the_results": {"notes": ["The plasma frequency is 7.85 eV in the ab plane and 4.53 along c, with a root mean square of 6.92. On their own k-mesh, these sums have 1.03 states per eV and atom at the Fermi level.", "The resistivity times λ is 4.29 × 10⁻¹⁶ Ω m² in the ab plane and 11.9 along c, with a harmonic mean of 5.45."]}, "run_times": {"this_property": ["r²SCAN single point with band energies, 41 runs (20 atoms, 338 k-points, spin-polarised): from 43 s (bands at 49 k-points) to 2.6 min (bands at 160 k-points) on 16 vCPUs (AMD EPYC), summing to 56 min.", "BoltzTraP2, band interpolation and Boltzmann transport, 5 runs (20 atoms, 86 bands): from 21 s (49 irreducible k-points) to 54 s (1,458 irreducible k-points) on 4 vCPUs (AMD EPYC), summing to 2.6 min.", "BoltzTraP2, band interpolation and Boltzmann transport (20 atoms, 86 bands, 3,570 irreducible k-points): 1.8 min on 32 vCPUs (AMD EPYC).", "Together these used 16 vCPU-hours."]}}